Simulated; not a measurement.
{"formula": "Mn2TiGa", "space_group": "Fm-3m", "property": "relaxed structure and formation energy", "method": {"name": "r²SCAN", "program": "dft", "known_error": "On magnetic metals in our tests, it missed measured formation enthalpies by 0.08 eV per atom and volumes by 2% on average. Its competing phases and elements may have used any of our builds. Put on one zero, their energies agreed within 0.13 meV per atom in nine of ten, but about one magnetic run in fifty ended in another state."}, "notes": ["A learned potential took the relaxation's first steps, and DFT finished it. No distortion of lower symmetry was looked for, except any that an order of spins or orbitals brings, so the crystal may be unstable against one.", "The hull is built from a list of measured and predicted phases of these elements, in the same method. Most of those were relaxed by a learned potential and then loosely by DFT, which in a few left the potential's cell as it was.", "In our tests the cohesive energies of 22 transition metals missed by 0.4 eV per atom on average, and a compound carries its elements' errors in proportion.", "The states at the Fermi level are averaged over about 0.1 eV.", "The relaxed crystal is itself among the listed phases, one from the Materials Project.", "r²SCAN can give a metal moments that are too large, or that the real one lacks, and can choose the wrong order.", "r²SCAN's large moments on Mn made several metals' volumes over 5% too large in our tests."], "structure": {"cell": {"a": 6.108}, "sites": [["Mn", "8c", 0.25, 0.25, 0.25], ["Ti", "4a", 0, 0, 0], ["Ga", "4b", 0.5, 0.5, 0.5]], "relaxed_in": "r²SCAN", "before_relaxation": {"source": "a calculated one from the Open Quantum Materials Database", "space_group": "Fm-3m", "cell": {"a": 5.917}, "sites": [["Mn", "8c", 0.25, 0.25, 0.25], ["Ti", "4a", 0, 0, 0], ["Ga", "4b", 0.5, 0.5, 0.5]]}}, "values": {"formation_energy_eV_per_atom": -0.27, "energy_above_hull_meV_per_atom": 15, "cohesive_energy_eV_per_atom": 3.77, "band_gap_eV": 0.0, "states_at_fermi_level_per_eV_per_atom": 0.69, "unenhanced_sommerfeld_coefficient_mJ_per_K2_per_mol_of_atoms": 1.63, "density_g_per_cm3": 6.63, "volume_Å3_per_atom": 14.24, "magnetic_order": "ferrimagnetic", "kind_of_order_is_decided_in_this_method": true, "net_moment_μB_per_formula_unit": 4.79, "dimensions_of_bonding": 3, "is_polar": false, "nearest_neighbours_Å": {"Mn–Ga": 2.64, "Mn–Ti": 2.64}, "neighbours": {"Mn": "4 Ti at 2.64 Å, 4 Ga at 2.64 Å and 6 Mn at 3.05 Å", "Ti": "8 Mn at 2.64 Å and 6 Ga at 3.05 Å", "Ga": "8 Mn at 2.64 Å and 6 Ti at 3.05 Å"}, "lowest_mixture_of_other_formulas": [{"formula": "Ti4MnGa3", "space_group": "I4/mcm", "share_of_atoms": 0.5, "formation_energy_eV_per_atom": -0.485, "structure_is_from": "our own calculations"}, {"formula": "Mn3Ga", "space_group": "I4/mmm", "share_of_atoms": 0.25, "formation_energy_eV_per_atom": -0.172, "structure_is_from": "the Materials Project"}, {"formula": "Mn", "share_of_atoms": 0.25}], "energy_above_that_mixture_meV_per_atom": 15}, "notes_on_the_results": {"notes": ["The formation energy is relative to antiferromagnetic δ-Mn (lower in r²SCAN than its usual form), ω-Ti (lower in r²SCAN than its usual form) and α-Ga.", "Another structure of this formula, one from OQMD in space group P4/mmm, lies 5 meV per atom below the crystal, which counts as a tie, and its volume is about 5% smaller."]}, "run_times": {"relaxation_and_ground_state": ["The learned potential PET-OMat, first guess at the structure, which DFT may not use (4 atoms): 10 s on 4 vCPUs (AMD EPYC).", "r²SCAN single point (4 atoms, 6×6×6 k-mesh, spin-polarised): 5 s on 4 vCPUs (AMD EPYC).", "r²SCAN relaxation (4 atoms, 9×9×9 k-mesh, spin-polarised, 12 steps): 20 s on 4 vCPUs (AMD EPYC).", "r²SCAN relaxation, 2 runs (spin-polarised): 10 s (4 atoms, 16×16×16 k-mesh, 5 steps) and 11 s (8 atoms, 392 k-points, 7 steps) on 16 vCPUs (AMD EPYC).", "r²SCAN single point, 9 runs (spin-polarised, light settings): from 6 s (4 atoms, 9×9×9 k-mesh) to 19 s (8 atoms, 512 k-points) on 4 vCPUs (AMD EPYC), summing to 1.8 min.", "r²SCAN single point (8 atoms, 2,048 k-points, spin-polarised): 15 s on 16 vCPUs (AMD EPYC).", "r²SCAN single point with band energies (4 atoms, 16×16×16 k-mesh, bands at 132 k-points, spin-polarised): 17 s on 4 vCPUs (AMD EPYC).", "Together these used 20 vCPU-minutes."]}}